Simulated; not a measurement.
{"material": "amorphous Si₉₂P₈ oxide", "nominal_atomic_percent": {"O": 67.11, "P": 2.63, "Si": 30.26}, "how_its_cells_were_made": "The learned potential PET-MAD-S 1.6 cooled 6 melts of about 100 atoms (starting temperature 4200 to 4500 K) at 93 to 99 K/ps, with its pressure corrected to DFT's, to 45% of their starting temperature, and then to 300 K in a few ps. VASP, in r²SCAN+rVV10 without spin, then relaxed each glass's atoms and volume at 0 K. Springs kept the hot anions from pairing. So fast a quench leaves more disorder than a real glass has, and the composition may really crystallise or unmix.", "cell": "Number 1 of 6. One cell's values scatter about the glass's.", "atoms_in_the_cell": {"O": 67, "P": 2, "Si": 31}, "structure": {"method": "A learned potential's quench, last relaxed in r²SCAN+rVV10 by our DFT code.", "cubic_cell_side_angstrom": 11.619, "positions_angstrom": {"O": [[6.54, 9.53, 9.4], [10.53, 11.0, 3.72], [10.34, 3.7, 9.59], [7.29, 7.41, 10.8], [6.91, 5.72, 1.17], [6.28, 1.88, 3.71], [6.43, 0.56, 9.53], [4.86, 0.08, 4.81], [5.54, 10.99, 7.42], [9.77, 0.45, 11.3], [8.22, 8.6, 4.82], [8.28, 4.99, 10.67], [5.78, 3.84, 8.27], [8.04, 2.51, 9.98], [11.3, 1.73, 4.9], [5.63, 9.31, 5.39], [1.45, 3.56, 5.36], [9.65, 3.14, 0.39], [2.8, 1.39, 6.1], [3.46, 3.81, 7.06], [4.72, 7.87, 10.21], [5.78, 11.38, 2.2], [8.24, 4.39, 7.15], [11.46, 2.9, 7.33], [3.39, 3.35, 9.65], [4.3, 10.75, 9.84], [10.64, 10.1, 1.27], [1.13, 4.55, 8.94], [7.31, 6.43, 3.68], [2.5, 5.0, 2.11], [10.34, 4.11, 5.35], [9.06, 6.37, 5.66], [10.61, 5.38, 7.58], [8.93, 0.33, 8.72], [2.01, 0.02, 10.75], [3.24, 10.55, 6.41], [9.84, 1.94, 2.77], [2.22, 6.92, 10.26], [7.36, 1.96, 7.47], [3.09, 9.77, 0.5], [2.69, 7.55, 1.78], [1.19, 9.58, 2.46], [5.88, 9.35, 0.35], [4.03, 5.87, 0.12], [0.48, 0.57, 2.44], [11.43, 11.49, 9.24], [0.09, 5.93, 1.52], [9.5, 9.89, 10.46], [4.12, 5.68, 8.98], [1.53, 4.21, 11.48], [2.14, 9.28, 9.67], [7.29, 11.05, 4.31], [0.23, 3.4, 1.97], [4.82, 6.42, 2.59], [2.18, 0.35, 8.19], [0.89, 8.46, 0.05], [9.31, 6.72, 0.75], [1.04, 2.16, 9.86], [6.27, 3.61, 5.69], [9.61, 4.65, 2.46], [6.58, 9.02, 2.85], [8.06, 10.49, 1.15], [3.99, 3.12, 4.55], [5.98, 4.26, 3.14], [9.88, 7.11, 3.26], [0.03, 7.83, 9.34], [0.86, 11.29, 6.1]], "P": [[1.2, 8.1, 10.15], [2.15, 0.06, 6.64]], "Si": [[7.7, 1.35, 8.93], [3.81, 6.56, 10.29], [6.29, 5.74, 2.65], [10.16, 6.12, 2.0], [11.29, 4.15, 8.38], [9.53, 5.06, 6.42], [9.08, 3.58, 10.58], [6.05, 0.32, 3.72], [1.96, 8.85, 1.24], [11.55, 3.07, 5.71], [9.43, 10.59, 0.34], [2.92, 2.99, 5.77], [6.91, 3.48, 7.15], [6.15, 8.52, 10.61], [6.94, 9.45, 4.39], [10.92, 0.98, 3.54], [4.2, 4.15, 8.47], [7.95, 6.21, 0.03], [2.96, 10.35, 10.61], [3.53, 6.19, 1.65], [4.83, 10.61, 6.01], [11.57, 10.62, 2.47], [8.64, 7.12, 4.32], [6.57, 10.07, 1.61], [1.21, 0.62, 9.48], [1.1, 4.63, 1.37], [5.68, 10.85, 9.02], [5.59, 3.22, 4.29], [1.81, 3.57, 10.04], [9.94, 11.34, 9.81], [10.21, 3.24, 1.89]]}}, "density": {"method": "The volume that VASP's r²SCAN+rVV10 gave after the learned potential's quench.", "known_error": "It was 4% from the measured density (root mean square) in 45 oxide glasses and dense films.", "g_per_cm3": 2.12}, "thermal_conductivity": {"method": "Calculated by the harmonic theory of Allen and Feldman, in r²SCAN+rVV10 without spin, by our plane-wave PAW DFT code. That relaxed the cell's atoms again at its volume, to 0.003 eV/Å, and found its force constants by perturbation theory, at 500 eV and Γ. They were interpolated to 4×4×4 wavevectors, with the long-ranged forces of the Born charges. A mode's diffusivity sums its couplings to the others by the heat flux, and we gave that sum's delta function a Gaussian's standard deviation of 1.5 meV, which is four spacings of the lower half of the modes. The modes have Bose–Einstein statistics, and the structure is frozen at every temperature. Anharmonicity, the long free paths of sound waves, any electrons' heat and a film's interfaces are left out.", "known_error": "It usually reads low, and it failed its check on films. For about 55 bulk oxide glasses at room temperature, it gave a median 0.8 of the measured value, and 0.65 to 1.1 for eight in ten. About a quarter of those were measured as diffusivities, which we multiplied by our own heat capacities. For 19 oxide and nitride films the median was 0.8 too, but that range was 0.5 to 1.6, and it predicted the changes between one laboratory's films no better than assuming none. In–Zn and In–Ga–Zn oxides read 0.45 to 0.75, and no oxide of Hf or Zr could be checked. Other temperatures are nearly unchecked, and the cold values can be much lower still, as Si₃N₄'s was at 100 K.", "at_300_k_w_per_m_k": 0.832, "along_x_y_and_z_at_300_k_w_per_m_k": [0.911, 0.74, 0.844], "by_temperature_w_per_m_k": {"100 K": 0.426, "150 K": 0.582, "200 K": 0.691, "250 K": 0.771, "300 K": 0.832, "400 K": 0.917, "500 K": 0.972, "600 K": 1.01}}, "dielectric_response": {"method": "Perturbation theory in r²SCAN+rVV10 by our DFT code, on a shifted 2×2×2 mesh, with the ions' part from the harmonic modes at Γ. One soft mode can dominate that part in a cell.", "known_error": "These weren't themselves checked against measurements. In 356 oxide cells both constants were a median 2% above those of a method in VASP, whose static constant erred by about 25% against measured oxides. That one was 1.6 to 1.8 times too high for five of nine films with much La or Zr, and only 0.4 to 0.6 of the four highest measured constants, those of Nb₂O₅, SrTa₂O₆, LaLuO₃ and a bismuth borate.", "electronic_dielectric_constant": 2.07, "static_dielectric_constant": 3.58, "mean_born_charges_e": {"O": -1.55, "P": 3.2, "Si": 3.14}}, "run_times": ["r²SCAN+rVV10 relaxation, perturbation theory with a field and Allen–Feldman sums in our DFT code (100 atoms): 446 s on 16 vCPUs (AMD EPYC)."]}